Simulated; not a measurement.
{"formula": "TlH2PO4", "space_group": "P2_1/c", "property": "Seebeck coefficient against doping and temperature", "of": {"carriers": "holes"}, "method": {"name": "Boltzmann equation at a constant relaxation time, on r²SCAN's bands with spin–orbit coupling", "program": "The DFT code and BoltzTraP2 26.3.1", "known_error": "In our only tests with gaps over 1 eV in r²SCAN, on three oxides and TiCoSb, whose gaps reach 2.2 eV, it fell short of all 14 measured coefficients, typically by a third. Our checks add no k-points between the lines that a note describes, so a value can occasionally be off by several times what they show, above all where many bands cross near an edge, as in a supercell."}, "notes": ["Each mass is that of one parabolic band with as many holes and the same conductivity or Seebeck coefficient.", "The values without an axis are for grains of all orientations side by side. In so low a symmetry the axes are the conductivity's principal ones, which are found anew at each doping and temperature.", "While one sign of carrier conducts, the coefficient depends on how the relaxation time changes with energy, and not on its length. The second set of values has scattering in proportion to the density of states, which in doped crystals missed measurements by more, nearly always falling short, and sometimes had the wrong sign.", "Doping only moves the Fermi level in the static crystal's bands, which is crude at 10²¹ per cm³. Phonon drag and polarons are left out, and whether the crystal can be so doped or so heated isn't calculated.", "The remaining notes are on the crystal's structure and ground state.", "The gap in r²SCAN is typically 20 to 30% too narrow, by our tests.", "With spin–orbit coupling a gap in r²SCAN is usually too narrow, so it needn't be nearer the real one than the gap without."], "caution": "Some of these results are doubtful; see the notes after them.", "structure": {"cell": {"a": 6.49, "b": 4.51, "c": 14.058, "beta": 92.95}, "sites": [["Tl", "4e", 0.231, 0.0166, 0.3712], ["H", "2a", 0, 0, 0], ["H", "2b", 0.5, 0, 0], ["H", "4e", 0.2634, 0.5264, 0.1827], ["P", "4e", 0.2642, 0.5155, 0.6207], ["O", "4e", 0.1182, 0.6589, 0.5438], ["O", "4e", 0.162, 0.2275, 0.1761], ["O", "4e", 0.3341, 0.7287, 0.192], ["O", "4e", 0.4599, 0.102, 0.0755]], "relaxed_in": "r²SCAN", "starting_structure": "a calculated one from the Materials Project"}, "values": {"net_doping_per_cm3": [1e+18, 1e+19, 1e+20, 1e+21], "seebeck_coefficient_microvolt_per_K": {"300 K": [640, 442, 250, 100], "600 K": [741, 543, 347, 165], "900 K": [787, 589, 391, 198]}, "seebeck_coefficient_with_scattering_by_density_of_states_microvolt_per_K": {"300 K": [578, 381, 191, 65], "600 K": [681, 483, 288, 116], "900 K": [735, 537, 340, 152]}, "seebeck_coefficient_by_axis_microvolt_per_K": {"best conducting": {"300 K": [655, 457, 266, 113], "600 K": [756, 558, 361, 175], "900 K": [796, 598, 400, 204]}, "second": {"300 K": [644, 447, 255, 102], "600 K": [743, 545, 348, 165], "900 K": [787, 588, 391, 197]}, "third": {"300 K": [604, 406, 210, 44], "600 K": [688, 490, 294, 120], "900 K": [750, 551, 354, 172]}}, "conductivity_over_relaxation_time_1e18_per_ohm_m_s": {"300 K": [0.011, 0.11, 1.1, 8.8], "600 K": [0.0092, 0.091, 0.9, 8.2], "900 K": [0.0078, 0.078, 0.77, 7.2]}, "conductivity_over_relaxation_time_by_axis_1e18_per_ohm_m_s": {"best conducting": {"300 K": [0.015, 0.15, 1.4, 13], "600 K": [0.013, 0.13, 1.3, 13], "900 K": [0.012, 0.12, 1.2, 11]}, "second": {"300 K": [0.012, 0.12, 1.2, 9.8], "600 K": [0.01, 0.1, 1.0, 9.2], "900 K": [0.0086, 0.086, 0.85, 8.0]}, "third": {"300 K": [0.0076, 0.075, 0.69, 3.3], "600 K": [0.0041, 0.041, 0.39, 2.7], "900 K": [0.0028, 0.028, 0.27, 2.2]}}, "fermi_level_below_the_valence_band_top_eV": {"300 K": [-0.13, -0.07, -0.01, 0.09], "600 K": [-0.32, -0.2, -0.08, 0.06], "900 K": [-0.54, -0.36, -0.18, 0.02]}, "conductivity_mass_in_electron_masses": {"300 K": [2.5, 2.5, 2.6, 3.2], "600 K": [3.1, 3.1, 3.1, 3.4], "900 K": [3.6, 3.6, 3.7, 3.9]}, "seebeck_mass_in_electron_masses": {"300 K": [3.1, 3.1, 3.2, 3.6], "600 K": [3.4, 3.4, 3.4, 3.5], "900 K": [3.2, 3.2, 3.2, 3.1]}, "highest_power_factor_over_relaxation_time_1e10_W_per_m_K2_s": {"300 K": 9.0, "600 K": 22, "900 K": 28}, "doping_at_that_power_factor_per_cm3": {"300 K": 5e+20, "600 K": 1e+21, "900 K": 1e+21}, "seebeck_coefficient_at_that_power_factor_microvolt_per_K": {"300 K": 134, "600 K": 165, "900 K": 198}, "gap_of_these_bands_eV": 4.46}, "ground_state": {"method": "r²SCAN", "program": "dft", "energy_above_hull_meV_per_atom": 6, "magnetic_order": "none"}, "notes_on_the_results": {"notes": ["The bands have a gap of 4.46 eV, against a gap of 4.72 eV without spin–orbit coupling.", "The sums count the calculated bands' states within 1.2 eV of the band edges, with BoltzTraP2's limit on the Fermi function's argument (fd._FD_XMAX) set to 60. For the second set, our script finds the mean squared velocity at each energy in bins of 0.005 meV, on up to eight randomly shifted k-meshes.", "BoltzTraP2 interpolated the bands from 796 k-points that symmetry leaves distinct, and misses further points near the edges by about 1 meV. The crystal's lattice planes lie up to 14.0 Å apart, so each k-point near a band edge was put on a line of 16 across the zone, at right angles to those planes. As a check, the sums were repeated with lines of half as many, and with a Fourier series that is smoother from one line to the next, each time with other random shifts. That changes the given tables of Seebeck coefficients and conductivities by 3% or less, with a coefficient's size taken as at least 86 μV/K and at most 500.", "The highest power factor is sought among the dopings of 10¹⁷ to 10²¹ per cm³ that give the coefficient the carriers' own sign, and leave the Fermi level within 0.5 eV of the gap. At 600 and 900 K it is still rising at one of those limits.", "The remaining notes are on the crystal's structure and ground state.", "The crystal lies 6 meV per atom above another structure of this formula, a measured one (COD 2103432) in space group P-1."]}, "run_times": {"this_property": ["r²SCAN+SOC single point with band energies, 3 runs (32 atoms, 24 k-points): from 24 s (bands at 33 k-points) to 2.2 min (bands at 79 k-points) on 16 vCPUs, summing to 3.9 min.", "r²SCAN+SOC single point with band energies, 3 runs (32 atoms, 24 k-points): from 1.9 min (bands at 199 k-points) to 3.9 min (bands at 198 k-points) on 16 vCPUs (Intel Xeon), summing to 8.0 min.", "BoltzTraP2, band interpolation and Boltzmann transport, 3 runs (32 atoms, 16 bands): from 14 s (404 irreducible k-points) to 29 s (796 irreducible k-points) on 4 vCPUs (AMD EPYC), summing to 69 s.", "Together these used 3.2 vCPU-hours."]}}